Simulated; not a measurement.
{"material": "amorphous Sb₃₆Ge₈Te₅₆", "nominal_atomic_percent": {"Ge": 8.0, "Sb": 36.0, "Te": 56.0}, "how_its_cells_were_made": "A learned potential (a NEP) cooled 6 melts of about 100 atoms (starting temperature 1200 K) at 0.7 to 6.3 K/ps, under 0.3 GPa, and another, PET-MAD, annealed them. VASP, in r²SCAN+rVV10 without spin, then relaxed each glass's atoms and volume at 0 K. The melts were cooled under a load, which was chosen to bring six trial glasses near their measured densities. So fast a quench leaves more disorder than a real glass has, and the composition may really crystallise or unmix.", "remarks": ["Some of these results are doubtful; see the notes after them."], "cell": "Number 4 of 5. One cell's values scatter about the glass's.", "atoms_in_the_cell": {"Ge": 8, "Sb": 36, "Te": 56}, "structure": {"method": "A learned potential's quench, last relaxed in r²SCAN+rVV10 by our DFT code.", "cubic_cell_side_angstrom": 15.199, "positions_angstrom": {"Ge": [[14.68, 0.94, 12.99], [5.8, 8.29, 5.03], [8.45, 7.94, 11.72], [12.96, 10.19, 0.07], [13.14, 1.83, 5.14], [1.83, 10.86, 11.18], [12.68, 14.0, 1.14], [5.82, 3.41, 4.96]], "Sb": [[9.57, 1.52, 6.51], [11.51, 14.81, 13.99], [2.96, 6.0, 4.01], [8.67, 6.45, 4.69], [6.55, 1.95, 9.33], [10.16, 6.63, 0.22], [11.28, 11.77, 12.2], [12.09, 8.28, 6.43], [1.84, 1.49, 0.73], [13.12, 14.42, 7.78], [1.23, 9.99, 5.43], [0.23, 7.48, 13.4], [8.58, 11.33, 9.26], [4.63, 15.14, 6.39], [1.06, 12.97, 8.39], [14.32, 11.49, 6.82], [13.56, 4.87, 11.66], [0.65, 6.85, 7.75], [4.78, 8.6, 11.64], [14.96, 11.24, 3.25], [4.04, 1.96, 12.39], [3.54, 4.06, 7.84], [11.34, 13.38, 4.07], [9.03, 11.53, 14.08], [1.4, 9.82, 14.96], [4.39, 12.27, 3.28], [5.83, 5.76, 14.68], [5.31, 14.43, 0.01], [0.91, 3.84, 10.54], [8.63, 10.69, 5.2], [7.57, 3.92, 13.34], [9.69, 5.03, 8.93], [4.98, 13.51, 10.22], [10.37, 9.47, 10.64], [3.48, 7.92, 0.55], [12.04, 4.11, 2.34]], "Te": [[10.86, 1.26, 3.9], [12.57, 2.17, 11.73], [14.5, 8.82, 1.77], [0.43, 4.0, 7.67], [12.43, 5.83, 9.25], [10.61, 10.54, 1.09], [6.47, 4.43, 7.25], [1.88, 5.75, 1.37], [3.48, 11.13, 13.19], [3.47, 6.95, 7.46], [12.47, 2.04, 7.67], [11.12, 6.74, 3.16], [3.09, 11.06, 8.87], [6.7, 13.91, 8.03], [15.01, 12.47, 11.0], [9.73, 5.75, 12.47], [3.23, 2.86, 5.23], [2.65, 13.24, 5.65], [6.8, 8.51, 13.74], [3.6, 6.25, 12.95], [11.85, 10.25, 4.41], [12.83, 8.68, 13.15], [6.65, 11.4, 11.32], [4.99, 2.75, 14.94], [9.94, 13.54, 10.44], [1.25, 8.3, 10.94], [3.6, 8.8, 3.42], [14.27, 3.96, 4.11], [15.17, 7.42, 5.06], [14.46, 0.68, 1.78], [6.78, 7.39, 9.84], [0.66, 3.17, 13.93], [9.27, 8.0, 7.03], [8.91, 14.21, 14.87], [5.96, 10.67, 6.24], [10.31, 4.32, 6.2], [3.44, 0.9, 8.73], [4.48, 15.06, 2.61], [5.63, 5.25, 3.13], [10.97, 2.38, 14.04], [14.46, 14.79, 5.28], [13.16, 9.72, 8.65], [12.87, 5.73, 0.17], [7.74, 8.88, 3.15], [6.39, 0.35, 11.84], [14.21, 12.42, 14.79], [5.46, 4.08, 10.91], [8.74, 4.26, 0.93], [9.41, 2.35, 9.84], [1.96, 12.21, 1.76], [0.45, 1.05, 10.48], [7.33, 1.39, 4.46], [5.78, 11.72, 0.64], [10.61, 13.53, 6.83], [8.59, 13.0, 3.49], [2.57, 14.65, 14.09]]}}, "density": {"method": "The volume that VASP's r²SCAN+rVV10 gave after the learned potential's quench.", "known_error": "It was about 4% under the measured density in 32 chalcogenide glasses and films.", "g_per_cm3": 5.73}, "thermal_conductivity": {"method": "Calculated by the harmonic theory of Allen and Feldman, in r²SCAN+rVV10 without spin, by our plane-wave PAW DFT code. That relaxed the cell's atoms again at its volume, to 0.003 eV/Å, and found its force constants by perturbation theory, at 300 eV and Γ. They were interpolated to 4×4×4 wavevectors, with the long-ranged forces of the Born charges. A mode's diffusivity sums its couplings to the others by the heat flux, and we gave that sum's delta function a Gaussian's standard deviation of 0.27 meV, which is four spacings of the lower half of the modes. The modes have Bose–Einstein statistics, and the structure is frozen at every temperature. Anharmonicity, the long free paths of sound waves, any electrons' heat and a film's interfaces are left out.", "known_error": "It usually reads low, and it failed its check on changes. For about 35 chalcogenide glasses and films at room temperature, it gave a median of about 0.75 of the measured value, and 0.6 to 1.15 for eight in ten. Most bulk selenides read about 0.7, as did Ge₂Sb₂Te₅, the best-measured film, while one laboratory's films and two Te-rich glasses mostly read high. It followed the changes among bulk Ge–Ga–Se glasses, but among like tellurides it did worse than assuming none. Other temperatures are unchecked, and many such glasses soften or crystallise below 600 K.", "at_300_k_w_per_m_k": 0.148, "along_x_y_and_z_at_300_k_w_per_m_k": [0.153, 0.15, 0.141], "by_temperature_w_per_m_k": {"100 K": 0.139, "150 K": 0.144, "200 K": 0.146, "250 K": 0.147, "300 K": 0.148, "400 K": 0.148, "500 K": 0.149, "600 K": 0.149}}, "dielectric_response": {"method": "Perturbation theory in r²SCAN+rVV10 by our DFT code, on one shifted k-point, with the ions' part from the harmonic modes at Γ. One soft mode can dominate that part in a cell.", "known_error": "These weren't checked against measurements, and defect levels in a quenched cell's gap can inflate them. In 99 chalcogenide cells the electronic constant was a median 6% above that of a method in VASP, and the static one 9%. In this cell, the program warned that the k-points may be too few for this response.", "electronic_dielectric_constant": 18.4, "static_dielectric_constant": 40.3, "mean_born_charges_e": {"Ge": 1.68, "Sb": 2.88, "Te": -2.09}}, "notes_on_the_results": {"remarks": ["4 of the 6 melts showed Bragg peaks at first, and ended amorphous only when cooled again, faster.", "1 of the 6 melts ended with crystallites or stacked layers, and is left out."]}, "run_times": ["r²SCAN+rVV10 relaxation, perturbation theory with a field and Allen–Feldman sums in our DFT code (100 atoms): 3,191 s on 16 vCPUs (AMD EPYC)."]}